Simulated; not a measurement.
{"formula": "Mg2InIrO6", "space_group": "R3", "property": "dielectric response", "method": {"name": "r²SCAN finite displacements for the vibrations and the Born charges, by forces and Berry phases, and HSE06 perturbation theory for the electronic permittivity, at 0 K, in its magnetic order and averaged over that order's domains", "program": "dft", "known_error": "In our tests of this method on magnetic insulators in which HSE06 gave a value, most of them with a U, the electronic permittivity was typically 5% from the measured one (12 crystals, whose mean errors reached 10%), and the static one typically 7% (15, many measured at room temperature, whose mean errors reached 21%), but no tested crystal had a moment on a 4d or 5d metal."}, "notes": ["Perturbation theory here doesn't take r²SCAN with spin, so the electronic permittivity is HSE06's, on the same structure.", "The indices and the reflectance, at normal incidence, hold well below the gap and above the vibrations, and the polarisability is by Clausius and Mossotti's relation. A single permittivity is a mean over directions, and the single index and the reflectance follow from the mean electronic permittivity. The principal indices are listed lowest first, and the birefringence is their spread.", "Tensors have x along a and y in the plane of a and b, and a Born tensor is that of the atom at its site's listed position, with a row for each direction of the field. An element's sites are numbered in the structure's order.", "The listed frequencies are harmonic, at Γ and transverse, with each degenerate set given once. Stability away from Γ wasn't calculated.", "The static permittivity is for a cell that keeps its shape, so it leaves out any part from a piezoelectric strain.", "The values leave out spin–orbit coupling.", "The remaining notes are on the crystal's structure and ground state.", "The magnetic orders were compared without spin–orbit coupling, which is strong on Ir, and can change which is lowest.", "r²SCAN can choose the wrong magnetic order, or give one to a crystal that really has none."], "caution": "Some of these results are doubtful; see the notes after them.", "values": {"static_permittivity": 13.9, "electronic_permittivity": 5.23, "ionic_permittivity": 8.72, "refractive_index": 2.29, "principal_refractive_indices": [2.273, 2.293, 2.293], "birefringence": 0.021, "reflectance_below_the_gap": 0.153, "electronic_polarisability_Å3_per_formula_unit": 15.4, "static_permittivity_tensor": [[13.5, 0, 0], [0, 13.5, 0], [0, 0, 14.9]], "electronic_permittivity_tensor": [[5.26, 0, 0], [0, 5.26, 0], [0, 0, 5.16]], "born_charges_e": [{"site": "Mg1", "mean": 2.13, "tensor": [[2.57, -0.19, 0], [0.19, 2.57, 0], [0, 0, 1.25]]}, {"site": "Mg2", "mean": 2.2, "tensor": [[1.94, 0.59, 0], [-0.59, 1.94, 0], [0, 0, 2.72]]}, {"site": "In", "mean": 4.04, "tensor": [[3.9, -0.92, 0], [0.92, 3.9, 0], [0, 0, 4.3]]}, {"site": "Ir", "mean": 5.01, "tensor": [[5.23, 0.9, 0], [-0.9, 5.23, 0], [0, 0, 4.55]]}, {"site": "O1", "mean": -2.18, "tensor": [[-1.95, 0.66, 0.36], [0.48, -2.35, -0.87], [0.22, -0.97, -2.25]]}, {"site": "O2", "mean": -2.28, "tensor": [[-1.74, 0.17, 0.16], [0.6, -3.06, -1.05], [0.61, -1.06, -2.03]]}], "infrared_active_frequencies_cm-1": [161, 190, 264, 265, 283, 297, 309, 356, 370, 412, 420, 441, 497, 530, 567, 578, 618, 707], "permittivity_that_each_adds": [0.76, 1.18, 0.26, 0.59, 0.15, 1.33, 0.25, 0.05, 0.21, 0.02, 0.75, 0.14, 1.89, 0.13, 0.14, 0.57, 0.29, 0.0], "other_optical_frequencies_cm-1": [], "highest_polar_longitudinal_frequency_cm-1": 720}, "structure": {"cell": {"a": 5.22, "c": 14.03}, "sites": [["Mg", "3a", 0, 0, 0], ["Mg", "3a", 0, 0, 0.4927], ["In", "3a", 0, 0, 0.209], ["Ir", "3a", 0, 0, 0.6963], ["O", "9b", 0.0121, 0.7154, 0.6049], ["O", "9b", 0.0256, 0.3394, 0.7658]], "relaxed_in": "r²SCAN", "starting_structure": "a calculated one from the Alexandria database"}, "ground_state": {"method": "r²SCAN", "program": "dft", "energy_above_hull_meV_per_atom": 74, "magnetic_order": "antiferromagnetic"}, "notes_on_the_results": {"notes": ["Of the 8.72 that the ions add to the mean permittivity, 1.89 comes from the vibration at 497 cm⁻¹ (kinetic energy 83% O and 11% Mg), 1.33 from that at 297 cm⁻¹ (71% Mg and 28% O) and 1.18 from that at 190 cm⁻¹ (65% In and 24% Ir). The lowest vibration that adds 0.1 or more is at 161 cm⁻¹ (62% In and 20% Ir), and adds 0.76. The polar vibrations' mean frequency, weighted by what each adds and taken over inverse squares, is 279 cm⁻¹.", "The lowest optical vibration's kinetic energy is 62% In and 20% Ir, and the highest one's 100% O.", "Where the gap without exact exchange is narrow or closed, as it is here, HSE06's electronic permittivity can be far off.", "Whether it has a gap depends on its magnetic state, since it is a metal in at least one other that was tried.", "For comparison, the crystal was relaxed again and calculated wholly in PBEsol, with a U of 2.5 eV on Ir. Its volume there is 0.1% larger. Its gap on the k-mesh is then 0.45 eV. That gives a mean electronic permittivity of 9.43 and a static one of 18.3, with the lowest vibration at 155 cm⁻¹. That relaxation, and any run in PBEsol with phonons or Berry phases, count in this record's times, but not in its values.", "The remaining notes are on the crystal's structure and ground state.", "In its magnetic order, a distortion strains the crystal by up to 0.8% and shifts atoms by up to 0.05 Å, which is averaged out in the structure that is given.", "Without a U, the gap in r²SCAN of a compound with moments on an open d shell can be several times too narrow.", "By the formula's charges, its Ir has four 5d electrons, and in an octahedron spin–orbit coupling usually leaves such an ion with no moment (J = 0). So the real crystal may well have no moments on Ir, and no order of them. In our tests K₂OsBr₆ and Ba₂YIrO₆ kept their moments even with the coupling, though both are really non-magnetic (Warzanowski et al., doi:10.1103/PhysRevB.108.125120, 2023; and Hammerath et al., arXiv:1707.06027, 2017)."]}, "run_times": {"this_property": ["r²SCAN finite-difference Γ-point phonons with their ground state (20 atoms, 168 k-points, spin-polarised): 30 min on 16 vCPUs (Intel Xeon).", "r²SCAN single point with Berry-phase polarisation, 61 runs (20 atoms, 196 k-points, spin-polarised): 39 to 96 s each on 16 vCPUs (Intel Xeon), summing to 62 min.", "HSE06 single point (20 atoms, 40 k-points, spin-polarised): 1.9 min on 16 vCPUs (Intel Xeon).", "HSE06 DFPT permittivity and Born charges with their ground state (20 atoms, 40 k-points, further k-points of its own for the field's response, spin-polarised): 31 min on 32 vCPUs (Intel Xeon).", "PBEsol+U single point, 8 runs (20 atoms, spin-polarised): from 16 s (24 k-points, light settings) to 50 s (48 k-points) on 4 vCPUs (Intel Xeon), summing to 5.2 min.", "PBEsol+U single point, 2 runs (20 atoms, spin-polarised): 35 s (168 k-points) and 45 s (192 k-points) on 16 vCPUs (Intel Xeon).", "PBEsol+U search for the lowest filling of the orbitals, 2 runs (20 atoms, 18 k-points, spin-polarised, light settings): 16 to 95 s each on 4 vCPUs (Intel Xeon).", "PBEsol+U relaxation (20 atoms, 108 k-points, spin-polarised, 6 steps): 50 s on 16 vCPUs (Intel Xeon).", "PBEsol+U single point with band energies, 2 runs (20 atoms, 168 k-points, spin-polarised): 24 s (bands at 45 k-points) and 2.2 min (bands at 306 k-points) on 16 vCPUs (Intel Xeon).", "PBEsol+U DFPT Γ-point phonons, permittivity and Born charges with their ground state (20 atoms, 168 k-points, further k-points of its own for the field's response, spin-polarised): 8.3 min on 16 vCPUs (Intel Xeon).", "Together these used 46 vCPU-hours."]}}